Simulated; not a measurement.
{"material": "amorphous La₀.₉Y₀.₁O₁.₅ on Si", "family": "amorphous insulators on silicon, germanium and other cubic channels", "design": {"channel": "Si", "host": "La", "guest": "Y", "share": 0.1, "nitrogen": 0}, "what": "one periodic stack of amorphous La₀.₉Y₀.₁O₁.₅ and Si(001), with two interfaces", "formula": "La36Y4O76Si88", "method": "A stack is periodic, with two abrupt interfaces on Si(001), and has no native oxide, interlayer, hydrogen or fixed charge. The insulator has just enough extra anions to take the electrons of the faces' cut bonds. The insulator was melted and quenched between the faces by the learned potential PET-MAD, with every mass set to 25 u, under restraints that keep the channel whole, its back bonds free of anions, the anions apart and the film unpolarised. Then r²SCAN relaxed it for up to about eight steps at one k-point, with the channel's inner planes held, and lined up the two sides by the potentials at their atoms. The insulator's edges are medians over 6 cells of the glass alone, which PET-MAD quenched and r²SCAN relaxed. They are from PBE0 with 1/ε∞ of exact exchange, in one snapshot of PET-MAD's zero-point and 300 K vibrations. The channel's edges are HSE06's at r²SCAN's lattice, with the valence edge raised as spin–orbit coupling raises r²SCAN's. The code is our DFT code, but for the channel's lattice and spin–orbit shift and the glass's ε∞, which are VASP's.", "check_against_measurements": {"summary": "This method failed its check, against internal photoemission from one group on 12 channels and photoemission from seven groups on silicon. Between channels, a change in the insulator's conduction edge over the channel's valence edge was 0.68 eV off (root mean square), where 0.5 was allowed and predicting no change gives 0.70. A change of insulator was 0.69 eV off for electrons, against 0.64, and 0.87 for holes, against 0.92. Without silica, both were about twice as far off as predicting no change. Against internal photoemission, the conduction edges of insulators other than silica lay 0.5 eV too low on silicon, on average, and 0.5 eV too high on germanium. Barriers for holes were 0.7 eV too high on average, and Al₂O₃'s and HfO₂'s on silicon 0.9 to 2.3 eV too high. Nine of the alloy channels weren't compared, SiGe among them. The channel's gap, which the barrier for electrons subtracts, is unchecked, as are the density, the permittivity and the bonds.", "properties": {}}, "caveats": ["The potential feels no long-range field, and it sets where the ions near the interface end up, and so the interface's dipole. Melting eight pairs again in r²SCAN moved their mean barriers by up to 0.7 eV, and the standard errors leave that out.", "A stack has a gap if r²SCAN gives it over 0.3 eV at its one k-point. The others are averaged in, and the mean is unsound if they are the majority.", "By our own rule, a cell is partly crystallised if its cations' strongest Bragg peak is over half a perfect crystal's. Glassy ones have 0.15 to 0.4 of it, and some lie between.", "The hybrid's gaps of these glasses can miss those of real films by about 2 eV either way. Silica's is 9.9 eV against a measured 8.9 (Afanas'ev and Stesmans, 2000)."], "against_photoemission": "This very pair wasn't compared. In the check's AlLaO₃ on Si, the insulator's conduction edge over the channel's valence edge is within 0.1 eV of one group's measured value, and the barrier for holes is 0.36 eV above what follows from that group's gap of the insulator. In the check's LaLuO₃ on Si, the insulator's conduction edge over the channel's valence edge is 0.12 eV below one group's measured value, and the barrier for holes is 0.21 eV above what follows from that group's gap of the insulator. In the check's LaScO₃ on Si, the insulator's conduction edge over the channel's valence edge is 0.18 eV below one group's measured value, and the barrier for holes is within 0.1 eV of what follows from that group's gap of the insulator. This design may miss by another amount.", "this_stack": {"electron_barrier_ev": 1.842, "hole_barrier_ev": 2.164, "r2scan_gap_at_one_k_point_ev": 1.211}, "mean_of_all_stacks": {"electron_barrier_ev": 1.747, "hole_barrier_ev": 2.261, "percent_with_a_gap": 100.0}, "partly_crystallised": false, "strongest_bragg_peak_of_the_cations": 0.414, "mean_atom_of_the_channel_faces": {"bonds_to_insulator_anions": 2.0, "bonds_to_insulator_cations": 0.0, "bonds_along_the_face": 0.0, "share_with_under_four_bonds": 0.0}, "largest_force_left_ev_angstrom": 0.163, "quench_ps": 14.4, "structure_from_learned_potential": {"lattice_angstrom": [[10.88, 0.0, 0.0], [0.0, 10.88, 0.0], [0.0, 0.0, 31.489]], "sites_fractional": [["Si", 0.0214, 0.0124, 0.429], ["Si", 0.2366, 0.2208, 0.4315], ["Si", 0.0142, 0.5041, 0.4364], ["Si", 0.2197, 0.7179, 0.4337], ["Si", 0.5067, 0.0144, 0.4357], ["Si", 0.7044, 0.2311, 0.4372], ["Si", 0.5124, 0.5315, 0.4325], ["Si", 0.7462, 0.7138, 0.433], ["Si", 0.1276, 0.3706, 0.3916], ["Si", 0.3759, 0.1172, 0.3878], ["Si", 0.1247, 0.8661, 0.3888], ["Si", 0.3695, 0.6277, 0.3884], ["Si", 0.6135, 0.3755, 0.3916], ["Si", 0.8683, 0.1303, 0.3927], ["Si", 0.6312, 0.8733, 0.3948], ["Si", 0.878, 0.6083, 0.3884], ["Si", 0.9969, 0.2512, 0.3473], ["Si", 0.2485, 0.9942, 0.3454], ["Si", 0.9954, 0.7455, 0.3458], ["Si", 0.2491, 0.4965, 0.3462], ["Si", 0.496, 0.2499, 0.3459], ["Si", 0.7494, 0.9994, 0.3481], ["Si", 0.5016, 0.7549, 0.3475], ["Si", 0.7457, 0.4921, 0.346], ["Si", 0.125, 0.125, 0.3023], ["Si", 0.375, 0.375, 0.3023], ["Si", 0.125, 0.625, 0.3023], ["Si", 0.375, 0.875, 0.3023], ["Si", 0.625, 0.125, 0.3023], ["Si", 0.875, 0.375, 0.3023], ["Si", 0.625, 0.625, 0.3023], ["Si", 0.875, 0.875, 0.3023], ["Si", 0.0, 0.0, 0.2591], ["Si", 0.25, 0.25, 0.2591], ["Si", 0.0, 0.5, 0.2591], ["Si", 0.25, 0.75, 0.2591], ["Si", 0.5, 0.0, 0.2591], ["Si", 0.75, 0.25, 0.2591], ["Si", 0.5, 0.5, 0.2591], ["Si", 0.75, 0.75, 0.2591], ["Si", 0.125, 0.375, 0.2159], ["Si", 0.375, 0.125, 0.2159], ["Si", 0.125, 0.875, 0.2159], ["Si", 0.375, 0.625, 0.2159], ["Si", 0.625, 0.375, 0.2159], ["Si", 0.875, 0.125, 0.2159], ["Si", 0.625, 0.875, 0.2159], ["Si", 0.875, 0.625, 0.2159], ["Si", 0.0, 0.25, 0.1728], ["Si", 0.25, 0.0, 0.1728], ["Si", 0.0, 0.75, 0.1728], ["Si", 0.25, 0.5, 0.1728], ["Si", 0.5, 0.25, 0.1728], ["Si", 0.75, 0.0, 0.1728], ["Si", 0.5, 0.75, 0.1728], ["Si", 0.75, 0.5, 0.1728], ["Si", 0.125, 0.125, 0.1296], ["Si", 0.375, 0.375, 0.1296], ["Si", 0.125, 0.625, 0.1296], ["Si", 0.375, 0.875, 0.1296], ["Si", 0.625, 0.125, 0.1296], ["Si", 0.875, 0.375, 0.1296], ["Si", 0.625, 0.625, 0.1296], ["Si", 0.875, 0.875, 0.1296], ["Si", 0.0047, 0.9969, 0.0842], ["Si", 0.2535, 0.2479, 0.0851], ["Si", 0.0035, 0.4982, 0.0865], ["Si", 0.2521, 0.7501, 0.0875], ["Si", 0.507, 0.9962, 0.0864], ["Si", 0.7545, 0.2481, 0.0854], ["Si", 0.5044, 0.4988, 0.085], ["Si", 0.7557, 0.7467, 0.084], ["Si", 0.1257, 0.373, 0.0424], ["Si", 0.3903, 0.1272, 0.0434], ["Si", 0.1362, 0.8717, 0.0412], ["Si", 0.3816, 0.6335, 0.0442], ["Si", 0.6368, 0.3793, 0.0409], ["Si", 0.8857, 0.1277, 0.0407], ["Si", 0.6309, 0.873, 0.0404], ["Si", 0.8945, 0.6293, 0.0406], ["Si", 0.9869, 0.2731, 0.9946], ["Si", 0.2792, 0.9883, 0.0024], ["Si", 0.0433, 0.7289, 0.9933], ["Si", 0.244, 0.5163, 0.0056], ["Si", 0.5359, 0.23, 0.9988], ["Si", 0.745, 0.0165, 0.9995], ["Si", 0.4816, 0.773, 0.9969], ["Si", 0.7866, 0.4882, 0.9995], ["La", 0.4158, 0.87, 0.8965], ["La", 0.9617, 0.0437, 0.6047], ["O", 0.7914, 0.9734, 0.9525], ["La", 0.1079, 0.6914, 0.5344], ["O", 0.3463, 0.1876, 0.7006], ["Y", 0.2368, 0.5349, 0.9098], ["O", 0.9126, 0.8316, 0.5755], ["O", 0.7758, 0.1985, 0.7214], ["Y", 0.8263, 0.8883, 0.5176], ["La", 0.2695, 0.8684, 0.6266], ["O", 0.9679, 0.6991, 0.7794], ["O", 0.1257, 0.1192, 0.4458], ["O", 0.0948, 0.494, 0.8659], ["O", 0.1277, 0.3717, 0.7429], ["O", 0.1997, 0.0655, 0.6308], ["O", 0.6975, 0.6095, 0.5956], ["La", 0.0705, 0.7107, 0.843], ["O", 0.968, 0.9711, 0.4745], ["O", 0.5618, 0.3679, 0.669], ["O", 0.0661, 0.1686, 0.5519], ["La", 0.7641, 0.7613, 0.924], ["O", 0.7124, 0.3518, 0.8915], ["O", 0.8113, 0.5045, 0.6855], ["O", 0.3856, 0.876, 0.8155], ["La", 0.2215, 0.0281, 0.8128], ["O", 0.555, 0.0178, 0.7377], ["O", 0.2188, 0.0651, 0.9645], ["O", 0.0705, 0.0542, 0.7544], ["O", 0.519, 0.4327, 0.7737], ["O", 0.9698, 0.5624, 0.5779], ["La", 0.0517, 0.838, 0.7275], ["O", 0.0442, 0.9217, 0.8443], ["La", 0.569, 0.0, 0.8118], ["Y", 0.6826, 0.4, 0.8207], ["La", 0.5043, 0.546, 0.614], ["O", 0.1456, 0.6158, 0.9795], ["O", 0.2298, 0.3838, 0.6513], ["O", 0.8734, 0.6945, 0.8689], ["O", 0.0321, 0.229, 0.948], ["O", 0.966, 0.4439, 0.4805], ["La", 0.949, 0.3431, 0.8842], ["O", 0.4892, 0.0763, 0.8858], ["O", 0.267, 0.7593, 0.48], ["O", 0.3612, 0.4116, 0.8771], ["O", 0.1915, 0.8757, 0.5582], ["La", 0.9424, 0.4973, 0.747], ["O", 0.881, 0.379, 0.9819], ["La", 0.6037, 0.8895, 0.6063], ["O", 0.8879, 0.348, 0.8132], ["La", 0.2379, 0.5463, 0.7037], ["O", 0.4455, 0.7441, 0.5822], ["O", 0.634, 0.874, 0.5324], ["O", 0.2916, 0.2571, 0.4778], ["O", 0.827, 0.0807, 0.5386], ["La", 0.6816, 0.1454, 0.9036], ["O", 0.5028, 0.2719, 0.9504], ["O", 0.8179, 0.7211, 0.4783], ["La", 0.884, 0.131, 0.7975], ["La", 0.8725, 0.6859, 0.6388], ["La", 0.1005, 0.3709, 0.5949], ["O", 0.4306, 0.9651, 0.4762], ["O", 0.8838, 0.132, 0.8756], ["La", 0.7579, 0.7406, 0.8081], ["O", 0.9412, 0.9008, 0.6695], ["O", 0.2962, 0.6948, 0.8782], ["O", 0.2345, 0.5338, 0.5536], ["O", 0.679, 0.7945, 0.6721], ["O", 0.462, 0.0761, 0.5712], ["O", 0.7292, 0.0838, 0.6272], ["O", 0.2812, 0.2663, 0.5695], ["O", 0.6412, 0.1236, 0.9865], ["O", 0.6668, 0.1889, 0.8177], ["La", 0.3182, 0.195, 0.9088], ["O", 0.5281, 0.7212, 0.9509], ["La", 0.7926, 0.5066, 0.54], ["O", 0.7418, 0.2877, 0.4834], ["O", 0.4525, 0.517, 0.479], ["La", 0.4293, 0.6387, 0.815], ["La", 0.5102, 0.2337, 0.7401], ["O", 0.7345, 0.5581, 0.9577], ["La", 0.6466, 0.1855, 0.5504], ["O", 0.5972, 0.5652, 0.8574], ["La", 0.2395, 0.3633, 0.8103], ["La", 0.4698, 0.7663, 0.5091], ["La", 0.555, 0.479, 0.9214], ["La", 0.7756, 0.3022, 0.6546], ["O", 0.6208, 0.6334, 0.4455], ["O", 0.0421, 0.6335, 0.6921], ["O", 0.6079, 0.1202, 0.4521], ["La", 0.0391, 0.0128, 0.9116], ["O", 0.3794, 0.8827, 0.9819], ["O", 0.3187, 0.4526, 0.9668], ["O", 0.2443, 0.8105, 0.7017], ["O", 0.1452, 0.2188, 0.8567], ["O", 0.9857, 0.2372, 0.6441], ["Y", 0.356, 0.3996, 0.5246], ["La", 0.1371, 0.1956, 0.6981], ["La", 0.6173, 0.5516, 0.7183], ["O", 0.448, 0.9456, 0.6507], ["O", 0.7824, 0.9453, 0.778], ["La", 0.3911, 0.204, 0.6299], ["O", 0.5223, 0.3809, 0.5642], ["O", 0.8033, 0.3294, 0.5735], ["La", 0.7513, 0.9899, 0.7027], ["O", 0.9946, 0.7902, 0.9496], ["O", 0.1101, 0.6184, 0.4499], ["O", 0.2556, 0.5758, 0.7809], ["O", 0.6425, 0.8567, 0.868], ["O", 0.2494, 0.9986, 0.8865], ["La", 0.9485, 0.209, 0.4975], ["O", 0.3631, 0.1855, 0.797], ["La", 0.4543, 0.8389, 0.7152], ["O", 0.5668, 0.7246, 0.7664], ["O", 0.755, 0.5437, 0.776], ["O", 0.4345, 0.6258, 0.6811], ["La", 0.269, 0.0749, 0.5337]]}, "structure_after_r2scan": {"lattice_angstrom": [[10.88, 0.0, 0.0], [0.0, 10.88, 0.0], [0.0, 0.0, 31.489]], "sites_fractional": [["Si", 0.0112, 0.015, 0.4281], ["Si", 0.2314, 0.2177, 0.4324], ["Si", 0.0128, 0.5048, 0.4354], ["Si", 0.2151, 0.724, 0.4321], ["Si", 0.5051, 0.0171, 0.434], ["Si", 0.701, 0.235, 0.4349], ["Si", 0.505, 0.5298, 0.4308], ["Si", 0.7402, 0.7101, 0.4339], ["Si", 0.1277, 0.3706, 0.3917], ["Si", 0.372, 0.1183, 0.3875], ["Si", 0.1178, 0.8696, 0.3882], ["Si", 0.3668, 0.6319, 0.3875], ["Si", 0.6088, 0.3767, 0.3897], ["Si", 0.8639, 0.1336, 0.3911], ["Si", 0.6304, 0.8727, 0.3951], ["Si", 0.8739, 0.6086, 0.3886], ["Si", 0.9971, 0.2518, 0.3469], ["Si", 0.2467, 0.9937, 0.3451], ["Si", 0.9931, 0.744, 0.3455], ["Si", 0.2484, 0.4968, 0.346], ["Si", 0.4935, 0.248, 0.345], ["Si", 0.7479, 0.9985, 0.3476], ["Si", 0.502, 0.7552, 0.347], ["Si", 0.7447, 0.4919, 0.3455], ["Si", 0.125, 0.125, 0.3023], ["Si", 0.375, 0.375, 0.3023], ["Si", 0.125, 0.625, 0.3023], ["Si", 0.375, 0.875, 0.3023], ["Si", 0.625, 0.125, 0.3023], ["Si", 0.875, 0.375, 0.3023], ["Si", 0.625, 0.625, 0.3023], ["Si", 0.875, 0.875, 0.3023], ["Si", 0.0, 0.0, 0.2591], ["Si", 0.25, 0.25, 0.2591], ["Si", 0.0, 0.5, 0.2591], ["Si", 0.25, 0.75, 0.2591], ["Si", 0.5, 0.0, 0.2591], ["Si", 0.75, 0.25, 0.2591], ["Si", 0.5, 0.5, 0.2591], ["Si", 0.75, 0.75, 0.2591], ["Si", 0.125, 0.375, 0.2159], ["Si", 0.375, 0.125, 0.2159], ["Si", 0.125, 0.875, 0.2159], ["Si", 0.375, 0.625, 0.2159], ["Si", 0.625, 0.375, 0.2159], ["Si", 0.875, 0.125, 0.2159], ["Si", 0.625, 0.875, 0.2159], ["Si", 0.875, 0.625, 0.2159], ["Si", 0.0, 0.25, 0.1728], ["Si", 0.25, 0.0, 0.1728], ["Si", 0.0, 0.75, 0.1728], ["Si", 0.25, 0.5, 0.1728], ["Si", 0.5, 0.25, 0.1728], ["Si", 0.75, 0.0, 0.1728], ["Si", 0.5, 0.75, 0.1728], ["Si", 0.75, 0.5, 0.1728], ["Si", 0.125, 0.125, 0.1296], ["Si", 0.375, 0.375, 0.1296], ["Si", 0.125, 0.625, 0.1296], ["Si", 0.375, 0.875, 0.1296], ["Si", 0.625, 0.125, 0.1296], ["Si", 0.875, 0.375, 0.1296], ["Si", 0.625, 0.625, 0.1296], ["Si", 0.875, 0.875, 0.1296], ["Si", 0.0025, 0.9984, 0.0846], ["Si", 0.2512, 0.2492, 0.0854], ["Si", 0.0023, 0.4987, 0.0862], ["Si", 0.2488, 0.7534, 0.0879], ["Si", 0.5042, 0.9974, 0.0867], ["Si", 0.7517, 0.2497, 0.0855], ["Si", 0.5026, 0.5002, 0.0854], ["Si", 0.7537, 0.7474, 0.0844], ["Si", 0.1247, 0.3734, 0.0418], ["Si", 0.3835, 0.1255, 0.044], ["Si", 0.1305, 0.8729, 0.0412], ["Si", 0.3797, 0.6368, 0.0459], ["Si", 0.6303, 0.3784, 0.0409], ["Si", 0.8818, 0.1283, 0.0412], ["Si", 0.6268, 0.8726, 0.0412], ["Si", 0.888, 0.628, 0.0408], ["Si", 0.9814, 0.2733, 0.995], ["Si", 0.2735, 0.9886, 0.0018], ["Si", 0.0347, 0.7293, 0.9942], ["Si", 0.2432, 0.5221, 0.0069], ["Si", 0.5267, 0.2279, 0.9997], ["Si", 0.7392, 0.0166, 0.0007], ["Si", 0.4765, 0.7742, 0.9973], ["Si", 0.7789, 0.487, 0.9994], ["La", 0.4018, 0.8635, 0.8956], ["La", 0.9474, 0.0383, 0.6029], ["O", 0.7818, 0.9711, 0.9536], ["La", 0.1069, 0.6774, 0.5326], ["O", 0.3077, 0.1652, 0.7048], ["Y", 0.2196, 0.5343, 0.9118], ["O", 0.8422, 0.8493, 0.5827], ["O", 0.8232, 0.1935, 0.7196], ["Y", 0.8116, 0.8908, 0.5171], ["La", 0.2527, 0.8584, 0.6259], ["O", 0.94, 0.69, 0.7779], ["O", 0.116, 0.1201, 0.4445], ["O", 0.0759, 0.4879, 0.8693], ["O", 0.1021, 0.3689, 0.745], ["O", 0.1957, 0.0581, 0.6205], ["O", 0.6751, 0.6156, 0.5921], ["La", 0.0536, 0.6983, 0.8405], ["O", 0.9528, 0.9745, 0.4729], ["O", 0.5439, 0.3282, 0.679], ["O", 0.0584, 0.1759, 0.5516], ["La", 0.7531, 0.7583, 0.9232], ["O", 0.6909, 0.3433, 0.8911], ["O", 0.781, 0.5011, 0.6833], ["O", 0.3774, 0.8714, 0.8167], ["La", 0.2087, 0.0174, 0.8117], ["O", 0.5423, 0.018, 0.7369], ["O", 0.2145, 0.0634, 0.9633], ["O", 0.055, 0.0443, 0.7557], ["O", 0.4836, 0.4323, 0.7746], ["O", 0.958, 0.5729, 0.5761], ["La", 0.0367, 0.8302, 0.7278], ["O", 0.0334, 0.9111, 0.8438], ["La", 0.5641, 0.9919, 0.8113], ["Y", 0.6602, 0.3927, 0.821], ["La", 0.475, 0.5652, 0.606], ["O", 0.1397, 0.6178, 0.9816], ["O", 0.2046, 0.3818, 0.6563], ["O", 0.8553, 0.6842, 0.8679], ["O", 0.0226, 0.2266, 0.9485], ["O", 0.9684, 0.4491, 0.4807], ["La", 0.9263, 0.3377, 0.8856], ["O", 0.4785, 0.0701, 0.8848], ["O", 0.2581, 0.7669, 0.479], ["O", 0.3382, 0.4087, 0.8784], ["O", 0.1397, 0.8668, 0.5615], ["La", 0.9142, 0.4894, 0.7452], ["O", 0.8767, 0.3803, 0.9824], ["La", 0.5952, 0.9032, 0.6026], ["O", 0.8682, 0.3457, 0.8143], ["La", 0.216, 0.5453, 0.7053], ["O", 0.4241, 0.7589, 0.5775], ["O", 0.6202, 0.8826, 0.5273], ["O", 0.2829, 0.2494, 0.4796], ["O", 0.8159, 0.084, 0.5375], ["La", 0.6665, 0.1354, 0.9059], ["O", 0.4874, 0.2655, 0.9514], ["O", 0.8095, 0.7171, 0.4796], ["La", 0.8754, 0.1285, 0.7969], ["La", 0.8455, 0.6904, 0.6378], ["La", 0.0912, 0.3675, 0.5964], ["O", 0.4253, 0.9671, 0.4733], ["O", 0.8614, 0.1247, 0.8759], ["La", 0.7377, 0.7282, 0.8074], ["O", 0.9317, 0.8999, 0.6699], ["O", 0.2772, 0.6901, 0.8785], ["O", 0.2478, 0.5371, 0.5568], ["O", 0.6605, 0.8067, 0.6697], ["O", 0.46, 0.0855, 0.5707], ["O", 0.7161, 0.0877, 0.6291], ["O", 0.2784, 0.2712, 0.5732], ["O", 0.6353, 0.1241, 0.9881], ["O", 0.642, 0.1902, 0.81], ["La", 0.3092, 0.1907, 0.9047], ["O", 0.521, 0.7207, 0.9514], ["La", 0.7781, 0.5087, 0.5388], ["O", 0.7373, 0.2967, 0.4804], ["O", 0.4372, 0.5101, 0.4756], ["La", 0.4072, 0.6312, 0.8144], ["La", 0.4686, 0.227, 0.7457], ["O", 0.724, 0.5534, 0.9576], ["La", 0.6349, 0.1959, 0.5473], ["O", 0.5753, 0.5605, 0.8571], ["La", 0.2016, 0.3634, 0.8137], ["La", 0.4651, 0.7704, 0.5039], ["La", 0.5386, 0.4756, 0.922], ["La", 0.7629, 0.2952, 0.6541], ["O", 0.6147, 0.6288, 0.446], ["O", 0.0227, 0.627, 0.6917], ["O", 0.606, 0.1236, 0.4505], ["La", 0.0276, 0.0116, 0.9092], ["O", 0.3748, 0.8833, 0.9825], ["O", 0.3221, 0.4671, 0.9675], ["O", 0.2311, 0.8042, 0.7016], ["O", 0.1099, 0.2088, 0.8572], ["O", 0.9724, 0.2341, 0.6404], ["Y", 0.3519, 0.3943, 0.5244], ["La", 0.0992, 0.1974, 0.7012], ["La", 0.5863, 0.5328, 0.7169], ["O", 0.4282, 0.9508, 0.6479], ["O", 0.7668, 0.94, 0.7781], ["La", 0.3792, 0.1856, 0.6362], ["O", 0.526, 0.3921, 0.5588], ["O", 0.7981, 0.3308, 0.5718], ["La", 0.7433, 0.9927, 0.703], ["O", 0.9845, 0.7868, 0.9502], ["O", 0.1099, 0.6193, 0.4473], ["O", 0.2182, 0.5822, 0.7847], ["O", 0.6324, 0.8524, 0.8689], ["O", 0.2374, 0.9945, 0.8853], ["La", 0.9391, 0.2132, 0.4977], ["O", 0.3316, 0.1896, 0.8043], ["La", 0.448, 0.8377, 0.7118], ["O", 0.5442, 0.7153, 0.7639], ["O", 0.7266, 0.5304, 0.7745], ["O", 0.4154, 0.6185, 0.6756], ["La", 0.2525, 0.0777, 0.5411]]}, "definitions": "The barrier for holes is the channel's valence edge less the insulator's, and that for electrons is the insulator's conduction edge less the channel's. By our own rule, the glass's valence edge passes over one filled level for every 20 anions, which in oxides usually puts it 0.2 to 0.7 eV under the highest, and with nitrogen can put it further. Its conduction edge passes over up to as many empty levels that are spread over fewer than ten atoms.", "run_times": ["r²SCAN and HSE06 on the channel's crystal in our DFT code (8 atoms): 26 s on 16 vCPUs (Intel Xeon).", "melt, quench and vibrations of the glass with PET-MAD, 6 runs (95 atoms): 1,788 to 1,852 s each on 4 vCPUs (AMD EPYC).", "r²SCAN relaxation of the glass in our DFT code, 6 runs (95 atoms): 297 to 774 s each on 16 vCPUs (AMD EPYC, Intel Xeon).", "levels of the glass in our DFT code, once with HSE06 and twice with dielectric-dependent PBE0, 6 runs (95 atoms): 332 to 578 s each on 16 vCPUs (AMD EPYC, Intel Xeon).", "melt and quench of the insulator on the channel with PET-MAD, 10 runs (204 atoms): 980 to 2,037 s each on 16 vCPUs (AMD EPYC).", "r²SCAN relaxation of the stack in our DFT code, 10 runs (204 atoms): 153 to 421 s each on 16 vCPUs (AMD EPYC, Intel Xeon)."]}